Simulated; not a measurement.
{"formula": "RbMgMnCl5", "space_group": "C2/c", "property": "refractive index and optical absorption", "method": {"name": "r²SCAN+U+rVV10 by independent particles, moved to HSE06's gap, without excitons, local fields, phonons or spin–orbit coupling", "program": "dft", "known_error": "We have no test on magnets, and in our tests on 54 other crystals with direct gaps over 1.2 eV, it missed the refractive index measured below the gap by 3% on average."}, "notes": ["In a magnet one shift for all transitions is crude, and those within an ion's own shell, which colour many such crystals, are missing.", "The onsets share the error of HSE06's gap. We have no test on such salts of divalent manganese, and in our tests on ten ionic halides without moments, to which it gave 4 to 6 eV, HSE06 was 1.1 to 2.6 eV narrower than the measured band gap.", "The remaining notes are on the crystal's structure and ground state.", "In our tests on five chlorides and bromides, the gap in r²SCAN with a U was up to 1.5 eV too narrow.", "r²SCAN+U+rVV10 can choose the wrong magnetic order, or give one to a crystal that really has none."], "structure": {"cell": {"a": 8.563, "b": 11.676, "c": 9.144, "beta": 110.4}, "sites": [["Rb", "4e", 0, 0.3424, 0.25], ["Mg", "4a", 0, 0, 0], ["Mn", "4e", 0, 0.6866, 0.25], ["Cl", "4e", 0, 0.0659, 0.25], ["Cl", "8f", 0.1092, 0.1969, 0.5975], ["Cl", "8f", 0.1949, 0.429, 0.9442]], "relaxed_in": "r²SCAN+U+rVV10 (U = 1.7 eV on Mn)", "starting_structure": "a calculated one from the Alexandria database"}, "values": {"refractive_index_at_long_wavelengths": 1.66, "electronic_permittivity": 2.77, "refractive_index_at_589_nm": 1.69, "refractive_index_at_589_nm_by_polarisation": {"at 8° from a": 1.67, "along b": 1.69, "nearly perpendicular to the ab plane": 1.7}, "birefringence_at_long_wavelengths": 0.023, "birefringence_at_589_nm": 0.025, "abbe_number": 45, "onset_of_direct_absorption_at_1_per_μm_eV": 5.91, "onset_above_band_gap_eV": 0.19, "onset_of_direct_absorption_at_10_per_μm_eV": 6.55, "direct_absorption_at_589_nm_per_μm": 0, "efficiency_of_an_ideal_solar_cell_0.5_μm_thick_by_direct_absorption_percent": 0.0}, "ground_state": {"method": "r²SCAN+U+rVV10", "program": "dft", "energy_above_hull_meV_per_atom": 55, "magnetic_order": "antiferromagnetic"}, "notes_on_the_results": {"notes": ["Every transition is moved up by 0.79 eV, which makes the least direct gap 5.72 eV, as in HSE06. That is also its band gap.", "The transition across r²SCAN+U+rVV10's least direct gap is weak: its Kane energy 2|p|²/m is 0.47 eV, as a mean over polarisations. The first transition at that point whose mean Kane energy is 1 eV or more lies 0.21 eV higher.", "Some polarisation reaches 1 per μm at 5.75 eV, and at 5.94 eV all of them do, a spread of 0.19 eV. The first polarisation lies nearly perpendicular to the bc plane and the last along b, 90° apart. In between, the strongest absorption falls back to 1.5 per μm, at 5.88 eV.", "Up to 13 eV, the mean ε₂, smoothed by 0.1 eV, has peaks of 2.1 at 7.1 eV and 4.0 at 10.7 eV."]}, "run_times": {"this_property": ["HSE06 single point with band energies (32 atoms, 8 k-points, bands at 4 k-points, spin-polarised): 72 s on 32 vCPUs (Intel Xeon).", "r²SCAN+U+rVV10 single point with independent-particle optics (32 atoms, 48 k-points, 24-point k-mesh for the optics, 311 bands, k·p interpolation between the k-points, spin-polarised): 3.9 min on 16 vCPUs (Intel Xeon).", "r²SCAN+U+rVV10 single point with independent-particle optics (32 atoms, 48 k-points, 1 k-point for the optics, 105 empty bands, spin-polarised): 95 s on 16 vCPUs (Intel Xeon).", "Together these used 2.1 vCPU-hours."]}}